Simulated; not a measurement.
{"formula": "TaMn2Pd9", "space_group": "P4/mmm", "property": "relaxed structure and formation energy", "method": {"name": "r²SCAN", "program": "dft", "known_error": "On magnetic metals in our tests, it missed measured formation enthalpies by 0.08 eV per atom and volumes by 2% on average. Its competing phases and elements may have used any of our builds. Put on one zero, their energies agreed within 0.13 meV per atom in nine of ten, but about one magnetic run in fifty ended in another state."}, "notes": ["A learned potential took the relaxation's first steps, and DFT finished it. No distortion of lower symmetry was looked for, except any that an order of spins or orbitals brings, so the crystal may be unstable against one.", "The values with spin–orbit coupling rest on a further run, with no atom moved and the spins started along c. All the others leave it out.", "The hull is built from a list of measured and predicted phases of these elements, in the same method. Most of those were relaxed by a learned potential and then loosely by DFT, which in a few left the potential's cell as it was.", "In our tests the cohesive energies of 22 transition metals missed by 0.4 eV per atom on average, and a compound carries its elements' errors in proportion.", "The states at the Fermi level are averaged over about 0.1 eV.", "A label such as Pd1 counts that element's sites, in the structure's order.", "The formation energy is relative to bcc Ta, antiferromagnetic δ-Mn (lower in r²SCAN than its usual form) and fcc Pd (ferromagnetic in r²SCAN, unlike the real metal; the moments lower that metal by about 10 meV per Pd atom).", "Our list of phases has no other structure of this formula, so none was compared.", "r²SCAN can give a metal moments that are too large, or that the real one lacks, and can choose the wrong order."], "caution": "Some of these results are doubtful; see the notes after them.", "structure": {"cell": {"a": 3.916, "c": 11.741}, "sites": [["Ta", "1a", 0, 0, 0], ["Mn", "2g", 0, 0, 0.3386], ["Pd", "1c", 0.5, 0.5, 0], ["Pd", "2e", 0, 0.5, 0.5], ["Pd", "2h", 0.5, 0.5, 0.331], ["Pd", "4i", 0, 0.5, 0.1629]], "relaxed_in": "r²SCAN", "before_relaxation": {"source": "a calculated one from the Alexandria database", "space_group": "P4/mmm", "cell": {"a": 3.945, "c": 11.78}, "sites": [["Ta", "1a", 0, 0, 0], ["Mn", "2g", 0, 0, 0.3396], ["Pd", "1c", 0.5, 0.5, 0], ["Pd", "2e", 0, 0.5, 0.5], ["Pd", "2h", 0.5, 0.5, 0.3318], ["Pd", "4i", 0, 0.5, 0.1641]]}}, "values": {"formation_energy_eV_per_atom": -0.43, "energy_above_hull_meV_per_atom": 16, "cohesive_energy_eV_per_atom": 4.71, "band_gap_eV": 0.0, "states_at_fermi_level_per_eV_per_atom": 0.51, "unenhanced_sommerfeld_coefficient_mJ_per_K2_per_mol_of_atoms": 1.2, "density_g_per_cm3": 11.52, "volume_Å3_per_atom": 15.0, "magnetic_order": "antiferromagnetic", "kind_of_order_is_decided_in_this_method": false, "net_moment_μB_per_formula_unit": 0.0, "formation_energy_with_spin_orbit_eV_per_atom": -0.428, "band_gap_with_spin_orbit_eV": 0.0, "states_at_fermi_level_with_spin_orbit_per_eV_per_atom": 0.51, "dimensions_of_bonding": 3, "is_polar": false, "nearest_neighbours_Å": {"Mn–Pd": 2.72, "Pd–Pd": 2.74, "Ta–Pd": 2.74}, "neighbours": {"Ta": "12 Pd (8 at 2.74 and 4 at 2.77 Å) [cuboctahedron]", "Mn": "12 Pd (4 at 2.72, 4 at 2.77 and 4 at 2.84 Å) [cuboctahedron]", "Pd1": "8 Pd at 2.74 Å and 4 Ta at 2.77 Å [cuboctahedron]", "Pd2": "4 Mn at 2.72 Å and 8 Pd (4 at 2.77 and 4 at 2.79 Å) [cuboctahedron]", "Pd3": "4 Mn at 2.77 Å and 8 Pd (4 at 2.78 and 4 at 2.79 Å) [cuboctahedron]", "Pd4": "2 Ta at 2.74 Å, 8 Pd (2 at 2.74, 4 at 2.77 and 2 at 2.78 Å) and 2 Mn at 2.84 Å [cuboctahedron]"}, "shortest_distances_of_other_pairs_Å": {"Mn–Mn": 3.79, "Ta–Ta": 3.92, "Ta–Mn": 3.98}, "lowest_mixture_of_other_formulas": [{"formula": "TaMnPd6", "space_group": "P4/mmm", "share_of_atoms": 0.5, "formation_energy_eV_per_atom": -0.485, "structure_is_by_analogy": true}, {"formula": "MnPd2", "space_group": "Pnma", "share_of_atoms": 0.312, "formation_energy_eV_per_atom": -0.454, "structure_is_from": "the Materials Project"}, {"formula": "TaPd8", "space_group": "I4/mmm", "share_of_atoms": 0.188, "formation_energy_eV_per_atom": -0.328, "structure_is_from": "OQMD"}], "energy_above_that_mixture_meV_per_atom": 16}, "notes_on_the_results": {"notes": ["The relaxed crystal is itself among the listed phases, one from Alexandria.", "The magnetic order is undecided, since the lowest states are too close to rank with confidence."]}, "run_times": {"relaxation_and_ground_state": ["The learned potential PET-OMat, first guess at the structure, which DFT may not use (12 atoms): 7 s on 4 vCPUs (AMD EPYC).", "r²SCAN single point, 6 runs (12 atoms, spin-polarised): from 9 s (50 k-points) to 26 s (243 k-points, light settings) on 4 vCPUs (Intel Xeon), summing to 1.9 min.", "r²SCAN single point, 13 runs (spin-polarised): from 12 s (24 atoms, 98 k-points, light settings) to 83 s (48 atoms, 64 k-points, light settings) on 16 vCPUs (AMD EPYC), summing to 4.8 min.", "r²SCAN relaxation (12 atoms, 196 k-points, spin-polarised, 4 steps): 13 s on 16 vCPUs (AMD EPYC).", "r²SCAN single point with band energies (12 atoms, 486 k-points, bands at 126 k-points, spin-polarised): 37 s on 16 vCPUs (AMD EPYC).", "r²SCAN single point with density of states (12 atoms, 128 k-points, 1,024-point k-mesh for the density of states, spin-polarised): 24 s on 16 vCPUs (AMD EPYC).", "r²SCAN+SOC single point with density of states (12 atoms, 128 k-points, 1,024-point k-mesh for the density of states): 54 s on 16 vCPUs (AMD EPYC).", "Together these used 2.0 vCPU-hours."]}}